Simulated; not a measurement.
{"formula": "LaAg3Sn2", "space_group": "C2/m", "property": "orbital make-up of the electronic states", "method": {"name": "r²SCAN, with Löwdin's projections of the states", "program": "our DFT code", "known_error": "In our tests on 61 crystals, our DFT code and VASP agreed within 0.05 eV on a centre and 1 point on a share nine times in ten, but another choice of orbitals often changes a share by 10 to 60% of itself, and typically moves a centre by 0.1 eV, or by 0.3 for an early metal's d and 0.7 for a metal's p."}, "notes": ["Our DFT code projects the states on free atoms' orbitals, made orthogonal by Löwdin's method, and our own script averages over energy, so counts and shares are approximate.", "A shell's centre is the mean energy of the middle 80% of its filled states, over all its element's atoms, and its marks are the means around their 10% and 90% points. Its count includes its share of the bonds, so a formally empty shell has one too.", "Energies are from the Fermi level, and states are counted down to −12 eV, or −17 for La 5d, Sn 5s and Sn 5p. A shell may have gaps between its marks, so its centre is a mean and needn't be a level. Weight in a distant band can pull a mark far out, and the centre too.", "Densities of states are of both spins, and are converged to about 5%, except beside narrow peaks and in dips. Those at the Fermi level are averaged over about 0.1 eV, so beside a steep edge they take in its tail.", "The rest of the states lies in shells that aren't named, such as most elements' outer s, or in no orbital, as between the atoms. Most metals' empty p shells aren't projected on, so their neighbours' counts and shares take in part of that weight.", "The d shell of La is wide enough to take in part of the neighbours' states, so its weight in the filled states and at the Fermi level can be too high.", "The f shell of La is empty in the free atom, so its count is mixed in from other states, and its weight in the filled states and at the Fermi level depends much on the projection.", "These states are calculated without spin–orbit coupling, which would split Sn 5p."], "values": {"filled_shells": {"La 5d": {"electrons_per_atom": 2.2, "centre_eV": -2.34, "lower_mark_eV": -6.8, "upper_mark_eV": -0.4}, "La 4f": {"electrons_per_atom": 0.2, "centre_eV": -1.65, "lower_mark_eV": -5.3, "upper_mark_eV": -0.2}, "Ag 4d": {"electrons_per_atom": 9.8, "centre_eV": -5.01, "lower_mark_eV": -5.8, "upper_mark_eV": -4.0}, "Sn 5s": {"electrons_per_atom": 1.5, "centre_eV": -7.53, "lower_mark_eV": -8.9, "upper_mark_eV": -2.7}, "Sn 5p": {"electrons_per_atom": 3.1, "centre_eV": -2.55, "lower_mark_eV": -5.7, "upper_mark_eV": -0.6}}, "states_at_the_fermi_level_per_eV_per_atom": 0.29, "mean_states_per_eV_per_atom_in_ranges_from_the_fermi_level": {"−1.5 to 0 eV": 0.49, "−0.3 to 0 eV": 0.32, "0 to 0.3 eV": 0.29, "0 to 1.5 eV": 0.37}, "shares_at_the_fermi_level_percent": {"Sn 5p": 45, "La 5d": 26, "Ag 4d": 9, "La 4f": 5, "Sn 5s": 3, "the rest": 12}, "states_at_the_fermi_level_per_eV_per_atom_of_its_element": {"La 5d": 0.45, "La 4f": 0.086, "Ag 4d": 0.049, "Sn 5s": 0.028, "Sn 5p": 0.39}}, "structure": {"cell": {"a": 17.45, "b": 4.664, "c": 7.33, "beta": 111.14}, "sites": [["La", "4i", 0.1267, 0, 0.1795], ["Ag", "4i", 0.0684, 0, 0.6829], ["Ag", "4i", 0.3083, 0, 0.09], ["Ag", "4i", 0.365, 0, 0.497], ["Sn", "4i", 0.2285, 0, 0.6876], ["Sn", "4i", 0.4844, 0, 0.186]], "relaxed_in": "r²SCAN", "starting_structure": "a calculated one from the Alexandria database"}, "ground_state": {"method": "r²SCAN", "program": "our DFT code", "energy_above_hull_meV_per_atom": 35, "magnetic_order": "none"}, "notes_on_the_results": {"notes": ["Within 1.5 eV of the Fermi level the density of states, per eV and atom and averaged over about 0.1 eV, is highest (0.67) at −1.35 eV. Within 1.5 eV of the Fermi level it is lowest (0.21) at +0.45 eV."]}, "run_times": {"this_property": ["Our DFT code, r²SCAN single point with density of states (12 atoms, 320 k-points, 2,250-point k-mesh for the density of states): 80 s on 16 vCPUs (AMD EPYC)."]}}